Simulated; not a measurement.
{"formula": "Ba2ZnTeO6", "space_group": "Fm-3m", "property": "band gap under pressure", "method": {"name": "r²SCAN, from cells of slightly less and more volume with the shape and atoms relaxed, at 0 K", "program": "dft", "known_error": "In our tests of r²SCAN on nine mostly stiff crystals without moments, the gap's dE/d ln V was on average 1.0 eV from the measured one and its dE/dP 7 meV per GPa, though a soft crystal's error per GPa can be many times that."}, "notes": ["The slopes leave out spin–orbit coupling, which can change them.", "The remaining notes are on the crystal's structure and ground state.", "The gap of an oxide of Zn, Cd, In or tetravalent Sn in r²SCAN is often half the real one."], "values": {"gap_slope_with_pressure_meV_per_GPa": 61.2, "gap_slope_with_log_volume_eV": -8.11, "least_direct_gap_slope_with_log_volume_eV": -8.11, "hydrostatic_bulk_modulus_GPa": 133}, "measured": ["Measured on Ba2ZnTeO6 (12-layer polytype, R-3m): bulk modulus 108 GPa (powder, synchrotron X-ray diffraction in a diamond anvil cell with neon)."], "structure": {"cell": {"a": 8.148}, "sites": [["Ba", "8c", 0.25, 0.25, 0.25], ["Zn", "4a", 0, 0, 0], ["Te", "4b", 0.5, 0.5, 0.5], ["O", "24e", 0.2617, 0, 0]], "relaxed_in": "r²SCAN", "starting_structure": "a calculated one from the Materials Project"}, "ground_state": {"method": "r²SCAN", "program": "dft", "energy_above_hull_meV_per_atom": 0, "band_gap_eV": 1.56, "band_gap_with_spin_orbit_eV": 1.56, "magnetic_order": "none"}, "notes_on_the_results": {"notes": ["With 2% less and more volume (steps of 0.02 in ln V), and the shape and atoms relaxed, the pressure changes by +2.78 and −2.52 GPa, which is a bulk modulus of 133 GPa.", "The r²SCAN gap changes by +165 meV when squeezed and by −159 meV when stretched, so dE/d ln V is −8.11 eV and dE/dP is 61.2 meV per GPa.", "The gap stays direct, so the least direct gap has nearly the same slope."]}, "run_times": {"this_property": ["r²SCAN relaxation in a fixed cell, 3 runs (10 atoms, 7×7×7 k-mesh): from 6 s (2 steps) to 9 s (3 steps) on 4 vCPUs (AMD EPYC), summing to 24 s.", "r²SCAN single point with band energies, 3 runs (10 atoms, 4×4×4 k-mesh, bands at 22 k-points): 2 s each on 4 vCPUs (AMD EPYC), summing to 6 s.", "Together these used 2.0 vCPU-minutes."]}}